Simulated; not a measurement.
{"formula": "CaHf2F11", "space_group": "Ibam", "property": "plasma frequency and Fermi velocity", "method": {"name": "r²SCAN", "program": "The DFT code and BoltzTraP2 26.3.1", "known_error": "In our tests on 28 metals, its plasma frequencies missed the measured ones by 13% in the median and were mostly too high, most of all in the magnets Fe and FeSn, at 1.7 and 2.6 times the measured."}, "notes": ["BoltzTraP2 interpolated the bands from 244 irreducible k-points. The sums over the Fermi surface are at 300 K, without spin–orbit coupling. The plasma frequency is Drude's, unscreened. All electrons are taken to have one mean free path λ, which isn't calculated. Correlations that make electrons heavier are left out.", "These are the figures of the magnetic order that is given, and can change much with that order.", "The remaining notes are on the crystal's structure and ground state.", "r²SCAN can give a metal moments that are too large, or that the real one lacks, and can choose the wrong order."], "caution": "The crystal's structure or ground state is in some doubt; see the notes after the results.", "structure": {"cell": {"a": 7.759, "b": 10.049, "c": 10.703}, "sites": [["Ca", "4a", 0, 0, 0.25], ["Hf", "8j", 0.1357, 0.3197, 0], ["F", "4d", 0.5, 0, 0], ["F", "8j", 0.1285, 0.7174, 0], ["F", "16k", 0.1027, 0.1832, 0.1365], ["F", "16k", 0.2361, 0.0785, 0.368]], "relaxed_in": "r²SCAN", "starting_structure": "a calculated one from the Alexandria database"}, "values": {"plasma_frequency_eV": 0.48, "rms_fermi_velocity_1e5_m_per_s": 0.4, "resistivity_times_mean_free_path_1e-16_ohm_m2": 94.9, "lowest_plasma_frequency_eV": 0.42, "highest_plasma_frequency_eV": 0.51, "resistivity_times_mean_free_path_along_best_axis_1e-16_ohm_m2": 78.1, "resistivity_times_mean_free_path_along_worst_axis_1e-16_ohm_m2": 119, "spin_polarisation_of_current_percent": -100}, "ground_state": {"method": "r²SCAN", "program": "dft", "energy_above_hull_meV_per_atom": 93, "magnetic_order": "ferromagnetic", "kind_of_order_is_decided_in_this_method": false}, "notes_on_the_results": {"notes": ["The plasma frequency is 0.51 eV along c, 0.50 along a and 0.42 along b, with a root mean square of 0.48.", "The resistivity times λ is 78.1 × 10⁻¹⁶ Ω m² along c, 96.0 along a and 119 along b, with a harmonic mean of 94.9.", "The mean plasma frequency is 0.00 eV for the majority spin and 0.48 eV for the minority spin, which add in squares. In these sums the two spins have 0.00 and 0.81 states per eV and atom. With one relaxation time, the current's spin polarisation is 100%, in favour of the minority spin.", "The remaining notes are on the crystal's structure and ground state.", "The magnetic order is undecided, since a rougher run with opposed spins, which are slight within the atomic spheres, ended near or below parallel spins and wasn't followed up.", "The ground state's Fermi level lies about 0.1 eV below a gap of about 7.4 eV, with 2 holes between them for every 28 atoms. The crystal's carriers and moments are those of holes in its anions' p bands. A functional without exact exchange spreads such holes too far, and so can a hybrid on the same symmetric structure. A real crystal would probably trap them, on single anions or in bonds between two, and not be a magnetic metal."]}, "run_times": {"this_property": ["r²SCAN single point with band energies, 5 runs (28 atoms, 256 k-points, spin-polarised): from 48 s (bands at 38 k-points) to 2.7 min (bands at 320 k-points) on 16 vCPUs (AMD EPYC), summing to 9.3 min.", "BoltzTraP2, band interpolation and Boltzmann transport, 3 runs (28 atoms): from 5 s (24 bands, 38 irreducible k-points) to 6 s (25 bands, 244 irreducible k-points) on 4 vCPUs (AMD EPYC), summing to 16 s.", "Together these used 2.5 vCPU-hours."]}}